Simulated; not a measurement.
{"series": "Permittivity and gap: anatase TiO₂ with n times 2 Y for Ti and 1 Mo for Ti, in the lowest arrangement found, stress-free", "what_changes": "the share", "about": "These values are gathered from the members' own records, and the series may have further members that aren't given here. A pair of members is compared in the methods that have both. The methods disagree on it if two put it in opposite orders, each by more than any stated margin, and it's otherwise too close to tell if one is within that margin. Signs are counted likewise. A percentage is null where the mean size is within the margin. Agreement between methods doesn't show that they're right.", "quantities": [{"quantity": "1000 over the mean static permittivity", "methods_and_checks": [{"for": ["n = 0"], "about": "DFT in VASP at 0 K, in small ordered cells, from structures that the learned potential PET-MAD proposed. Each functional has its own relaxations. A ferroelectric cell's permittivity is that of one frozen domain. So a dopant or strain that makes it more polar can lower it here, and yet raise it at room temperature, by bringing the Curie point nearer. No such permittivity has a check against measurements. Of the checks against measurements that bear on such cells, r²SCAN+rVV10 passed 1 and missed 2, as the members' records say."}, {"for": ["n = 1 in 16 formula units, Ti₁₃Y₂MoO₃₂", "n = 1 in 8 formula units, Ti₅Y₂MoO₁₆"], "about": "DFT in VASP at 0 K, in small ordered cells, from structures that the learned potential PET-MAD proposed. Each functional has its own relaxations. A ferroelectric cell's permittivity is that of one frozen domain. So a dopant or strain that makes it more polar can lower it here, and yet raise it at room temperature, by bringing the Curie point nearer. No such permittivity has a check against measurements. Of the checks against measurements that bear on such cells, r²SCAN+rVV10 passed 1 and missed 3, as the members' records say. It missed the check of changes with doping and alloying. A doped cell is one arrangement in one shape of cell, either of which can decide the sign of a change."}], "members": [{"member": "n = 0", "r²SCAN+rVV10": 21.0, "PBEsol": 19.3, "LDA": 22.4}, {"member": "n = 1 in 16 formula units, Ti₁₃Y₂MoO₃₂", "note": "As the cell repeats, its added Mo and Y atoms form endless rows of sites under 4 Å apart. By formal charges, its ions' shifts give a polarisation in µC/cm² of 7.7 in r²SCAN+rVV10, 7.7 in PBEsol and 6.2 in the LDA. The anatase cell ends in another form in the LDA than in r²SCAN+rVV10 and PBEsol, so their values are for different structures, in which some distances differ by about 0.6 Å or more, even at one volume. Its own record lists a doubt.", "r²SCAN+rVV10": 26.7, "PBEsol": 24.7, "LDA": 24.0}, {"member": "n = 1 in 8 formula units, Ti₅Y₂MoO₁₆", "note": "As the cell repeats, its added Y and Mo atoms form endless sheets of sites under 4 Å apart. By formal charges, its ions' shifts give a polarisation in µC/cm² of 12.6 in r²SCAN+rVV10, 12.5 in PBEsol and 10.8 in the LDA. Its own record lists a doubt.", "r²SCAN+rVV10": 31.0, "PBEsol": 28.8, "LDA": 22.0}], "agreement": {"margin": 0.4, "all methods": {"on_each_member's_sign": {"agree": 3, "disagree": 0}, "on_each_pair's_order": {"agree": 1, "disagree": 1, "too_close_to_tell": 1}}, "PBEsol against r²SCAN+rVV10": {"on_each_member's_sign": {"agree": 3, "disagree": 0}, "on_each_pair's_order": {"agree": 3, "disagree": 0}, "mean_difference": -1.97, "mean_absolute_difference_as_percent_of_the_mean_size": 7.5, "mean_absolute_difference_in_changes_between_members_as_percent_of_their_mean_size": 5.0}, "LDA against r²SCAN+rVV10": {"on_each_member's_sign": {"agree": 3, "disagree": 0}, "on_each_pair's_order": {"agree": 1, "disagree": 1, "too_close_to_tell": 1}, "mean_difference": -3.43, "mean_absolute_difference_as_percent_of_the_mean_size": 16.6, "mean_absolute_difference_in_changes_between_members_as_percent_of_their_mean_size": 104.0}}}, {"quantity": "the permittivity between fields of ±1 MV/cm along the most polarisable axis", "methods_and_checks": [{"for": ["n = 0"], "about": "DFT in VASP at 0 K, in small ordered cells, from structures that the learned potential PET-MAD proposed. Each functional has its own relaxations. Of the checks against measurements that bear on such cells, r²SCAN+rVV10 passed none and missed 1, as the members' records say."}, {"for": ["n = 1 in 16 formula units, Ti₁₃Y₂MoO₃₂", "n = 1 in 8 formula units, Ti₅Y₂MoO₁₆"], "about": "DFT in VASP at 0 K, in small ordered cells, from structures that the learned potential PET-MAD proposed. Each functional has its own relaxations. Of the checks against measurements that bear on such cells, r²SCAN+rVV10 passed none and missed 1, as the members' records say. A doped cell is one arrangement in one shape of cell, either of which can decide the sign of a change."}], "members": [{"member": "n = 0", "r²SCAN+rVV10": 57.3, "PBEsol": 62.6, "LDA": 53.1}, {"member": "n = 1 in 16 formula units, Ti₁₃Y₂MoO₃₂", "note": "As the cell repeats, its added Mo and Y atoms form endless rows of sites under 4 Å apart. The field switches it in the LDA. The anatase cell ends in another form in the LDA than in r²SCAN+rVV10 and PBEsol, so their values are for different structures, in which some distances differ by about 0.6 Å or more, even at one volume. Its own record lists a doubt.", "r²SCAN+rVV10": 47.0, "PBEsol": 50.1, "LDA": 76.5}, {"member": "n = 1 in 8 formula units, Ti₅Y₂MoO₁₆", "note": "As the cell repeats, its added Y and Mo atoms form endless sheets of sites under 4 Å apart. The field switches it in r²SCAN+rVV10 and PBEsol. Its own record lists a doubt.", "r²SCAN+rVV10": 86.7, "PBEsol": 88.8, "LDA": 63.4}], "agreement": {"margin": 1.9, "all methods": {"on_each_member's_sign": {"agree": 3, "disagree": 0}, "on_each_pair's_order": {"agree": 1, "disagree": 2}}, "PBEsol against r²SCAN+rVV10": {"on_each_member's_sign": {"agree": 3, "disagree": 0}, "on_each_pair's_order": {"agree": 3, "disagree": 0}, "mean_difference": 3.5, "mean_absolute_difference_as_percent_of_the_mean_size": 5.5, "mean_absolute_difference_in_changes_between_members_as_percent_of_their_mean_size": 8.1}, "LDA against r²SCAN+rVV10": {"on_each_member's_sign": {"agree": 3, "disagree": 0}, "on_each_pair's_order": {"agree": 1, "disagree": 2}, "mean_difference": 0.667, "mean_absolute_difference_as_percent_of_the_mean_size": 29.8, "mean_absolute_difference_in_changes_between_members_as_percent_of_their_mean_size": 133.0}}}, {"quantity": "the gap, in eV", "methods_and_checks": [{"for": ["n = 0"], "about": "DFT in VASP at 0 K, in small ordered cells, from structures that the learned potential PET-MAD proposed. Each functional has its own relaxations, but for the hybrids and any G₀W₀, which are on the r²SCAN+rVV10 structures. Of the checks against measurements that bear on such cells, HSE06 passed 1 and missed none, as the members' records say."}, {"for": ["n = 1 in 16 formula units, Ti₁₃Y₂MoO₃₂", "n = 1 in 8 formula units, Ti₅Y₂MoO₁₆"], "about": "DFT in VASP at 0 K, in small ordered cells, from structures that the learned potential PET-MAD proposed. Each functional has its own relaxations, but for the hybrids and any G₀W₀, which are on the r²SCAN+rVV10 structures. Of the checks against measurements that bear on such cells, HSE06 passed 1 and missed none, as the members' records say. A doped cell is one arrangement in one shape of cell, either of which can decide the sign of a change."}], "members": [{"member": "n = 0", "r²SCAN+rVV10": 2.55, "PBEsol": 2.14, "LDA": 2.11, "HSE06": 3.69, "dielectric-dependent hybrid": 3.5, "G₀W₀": 3.91}, {"member": "n = 1 in 16 formula units, Ti₁₃Y₂MoO₃₂", "note": "As the cell repeats, its added Mo and Y atoms form endless rows of sites under 4 Å apart. The anatase cell ends in another form in the LDA than in r²SCAN+rVV10 and PBEsol, so their values are for different structures, in which some distances differ by about 0.6 Å or more, even at one volume. Its own record lists a doubt.", "r²SCAN+rVV10": 2.41, "PBEsol": 2.08, "LDA": 2.09, "HSE06": 3.44, "dielectric-dependent hybrid": 3.48}, {"member": "n = 1 in 8 formula units, Ti₅Y₂MoO₁₆", "note": "As the cell repeats, its added Y and Mo atoms form endless sheets of sites under 4 Å apart. Its own record lists a doubt.", "r²SCAN+rVV10": 2.55, "PBEsol": 2.25, "LDA": 2.2, "HSE06": 3.57, "dielectric-dependent hybrid": 3.74}], "agreement": {"margin": 0.02, "all methods": {"on_each_member's_sign": {"agree": 3, "disagree": 0}, "on_each_pair's_order": {"agree": 1, "disagree": 1, "too_close_to_tell": 1}}, "PBEsol against r²SCAN+rVV10": {"on_each_member's_sign": {"agree": 3, "disagree": 0}, "on_each_pair's_order": {"agree": 2, "disagree": 0, "too_close_to_tell": 1}, "mean_difference": -0.347, "mean_absolute_difference_as_percent_of_the_mean_size": 13.8, "mean_absolute_difference_in_changes_between_members_as_percent_of_their_mean_size": 78.6}, "LDA against r²SCAN+rVV10": {"on_each_member's_sign": {"agree": 3, "disagree": 0}, "on_each_pair's_order": {"agree": 1, "disagree": 0, "too_close_to_tell": 2}, "mean_difference": -0.37, "mean_absolute_difference_as_percent_of_the_mean_size": 14.8, "mean_absolute_difference_in_changes_between_members_as_percent_of_their_mean_size": 85.7}, "HSE06 against r²SCAN+rVV10": {"on_each_member's_sign": {"agree": 3, "disagree": 0}, "on_each_pair's_order": {"agree": 2, "disagree": 0, "too_close_to_tell": 1}, "mean_difference": 1.06, "mean_absolute_difference_as_percent_of_the_mean_size": 42.5, "mean_absolute_difference_in_changes_between_members_as_percent_of_their_mean_size": 85.7}, "dielectric-dependent hybrid against r²SCAN+rVV10": {"on_each_member's_sign": {"agree": 3, "disagree": 0}, "on_each_pair's_order": {"agree": 1, "disagree": 0, "too_close_to_tell": 2}, "mean_difference": 1.07, "mean_absolute_difference_as_percent_of_the_mean_size": 42.7, "mean_absolute_difference_in_changes_between_members_as_percent_of_their_mean_size": 171.4}}}]}